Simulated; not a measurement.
{"formula": "C16H8I2N2O2", "space_group": "P2_1/c", "property": "electric field gradients and quadrupole couplings", "method": {"name": "r²SCAN+rVV10", "program": "dft", "known_error": "In our tests on 74 crystals, 83 quadrupole couplings of various elements lay typically 10% from the measured ones, and within 25% four times in five, though small ones can be far off."}, "notes": ["The gradients are for atoms at rest. Vzz is the tensor's principal value of largest size. A coupling is the size of eQVzz/h, for the isotope's tabulated quadrupole moment Q (Stone, IAEA, INDC(NDS)-0833, 2021). A site's number counts its element's sites in the structure's order.", "Spin–orbit coupling is left out, which can move the gradients at and beside I. In our tests it moved some heavy elements' by next to nothing, and Bi's in Bi₂Se₃ by over half.", "Our tests had no ²H, and no ¹⁴N in a molecule. Where water or a CH₃, NH₃ or NH₄ group turns, a measured coupling is an average, and can be far smaller."], "caution": "The crystal's structure or ground state is in some doubt; see the notes after the results.", "values": {"sites": {"C1": {"Vzz_1e21_V_per_m2": -2.09, "asymmetry": 0.24}, "C2": {"Vzz_1e21_V_per_m2": 3.56, "asymmetry": 0.22}, "C3": {"Vzz_1e21_V_per_m2": -2.99, "asymmetry": 0.47}, "C4": {"Vzz_1e21_V_per_m2": 1.42, "asymmetry": 0.27}, "C5": {"Vzz_1e21_V_per_m2": 2.17, "asymmetry": 0.21}, "C6": {"Vzz_1e21_V_per_m2": 2.92, "asymmetry": 0.09}, "C7": {"Vzz_1e21_V_per_m2": 3.13, "asymmetry": 0.2}, "C8": {"Vzz_1e21_V_per_m2": -2.61, "asymmetry": 0.7}, "H1": {"Vzz_1e21_V_per_m2": 3.19, "asymmetry": 0.14, "isotope": "2H", "quadrupole_coupling_size_MHz": 0.221, "highest_NQR_line_MHz": 0.173}, "H2": {"Vzz_1e21_V_per_m2": 2.85, "asymmetry": 0.06, "isotope": "2H", "quadrupole_coupling_size_MHz": 0.197, "highest_NQR_line_MHz": 0.151}, "H3": {"Vzz_1e21_V_per_m2": 2.85, "asymmetry": 0.06, "isotope": "2H", "quadrupole_coupling_size_MHz": 0.197, "highest_NQR_line_MHz": 0.151}, "H4": {"Vzz_1e21_V_per_m2": 2.85, "asymmetry": 0.06, "isotope": "2H", "quadrupole_coupling_size_MHz": 0.197, "highest_NQR_line_MHz": 0.151}, "O": {"Vzz_1e21_V_per_m2": -16.0, "asymmetry": 0.03, "isotope": "17O", "quadrupole_coupling_size_MHz": 9.89, "highest_NQR_line_MHz": 2.97}, "N": {"Vzz_1e21_V_per_m2": -7.2, "asymmetry": 0.36, "isotope": "14N", "quadrupole_coupling_size_MHz": 3.56, "highest_NQR_line_MHz": 2.99}, "I": {"Vzz_1e21_V_per_m2": 108, "asymmetry": 0.05, "Vzz_axis": "towards a neighbouring C", "isotope": "127I", "quadrupole_coupling_size_MHz": 1800, "highest_NQR_line_MHz": 540}}}, "structure": {"cell": {"a": 14.037, "b": 4.307, "c": 11.71, "beta": 96.48}, "sites": [["C", "4e", 0.0404, 0.0856, 0.4961], ["C", "4e", 0.095, 0.0972, 0.3948], ["C", "4e", 0.1643, 0.0909, 0.0414], ["C", "4e", 0.1743, 0.1935, 0.9292], ["C", "4e", 0.2302, 0.6125, 0.5986], ["C", "4e", 0.2514, 0.1001, 0.8727], ["C", "4e", 0.307, 0.7062, 0.5416], ["C", "4e", 0.3175, 0.5995, 0.4307], ["H", "4e", 0.062, 0.1827, 0.1581], ["H", "4e", 0.2218, 0.6949, 0.6843], ["H", "4e", 0.2594, 0.1851, 0.7872], ["H", "4e", 0.3596, 0.6354, 0.084], ["O", "4e", 0.0741, 0.545, 0.8039], ["N", "4e", 0.0843, 0.224, 0.0797], ["I", "4e", 0.4349, 0.7474, 0.8496]], "relaxed_in": "r²SCAN+rVV10", "starting_structure": "a measured one from the Crystallography Open Database"}, "ground_state": {"method": "r²SCAN+rVV10", "program": "dft", "energy_above_hull_meV_per_atom": 294, "magnetic_order": "none"}, "notes_on_the_results": {"notes": ["Among the atoms of I, Vzz lies along 2 different directions.", "By Löwdin's projections, I's p orbital along the axis of Vzz holds 1.10 electrons, and the two across it 1.94 each on average. These counts move charge from anions to cations, so they compare only between sites with like neighbours, and to about 0.03 electron. In our tests such counts followed large changes of a gradient, but not always those of about 10%.", "The remaining notes are on the crystal's structure and ground state.", "In our tests on crystals of molecules, so narrow a gap in r²SCAN+rVV10 was typically 25 to 40% narrower than HSE06's, which may itself be too narrow."]}, "run_times": {"this_property": ["r²SCAN+rVV10 single point with electric field gradients (60 atoms, 64 k-points): 27 s on 16 vCPUs (Intel Xeon).", "r²SCAN+rVV10 single point (60 atoms, 64 k-points): 75 s on 16 vCPUs (Intel Xeon).", "Together these used 27 vCPU-minutes."]}}